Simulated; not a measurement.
{"formula": "KAg2SbS4", "space_group": "I-42m", "property": "the gap and the moments in HISS, a hybrid with two range separations", "method": {"name": "a middle-range hybrid, starting from the crystal as relaxed in r²SCAN+rVV10", "program": "dft", "run_in": "HISS", "in_general": "HISS has exact exchange only at middle range (Lucero et al., 2012). Spin–orbit coupling and zero-point motion are left out. Allowing for those, in our tests it usually beat HSE06 in main-group semiconductors above 1.5 eV (tetrahedral ones mostly within 0.3), copper and silver halides, and wide-gap ionic crystals, though there it stays too narrow. Narrower gaps were too wide, and transition-metal oxides' by up to 3 eV. The DFT code gives the levels and the moments, and our own scripts find the band edges among them.", "caveats": ["The authors of HISS fitted its three parameters partly to the band gaps of a small set of solids, and this crystal may have been among them."]}, "notes": ["The DFT code calculated the crystal as relaxed in r²SCAN+rVV10, with no atom moved, in HISS, which has exact exchange only at middle range, on PBE: at most 36%, where two electrons are 0.8 Å apart, and none where they meet or are far apart."], "structure": {"cell": {"a": 6.865, "c": 8.349}, "sites": [["K", "2a", 0, 0, 0], ["Ag", "4d", 0, 0.5, 0.25], ["Sb", "2b", 0, 0, 0.5], ["S", "8i", 0.1996, 0.1996, 0.3409]], "relaxed_in": "r²SCAN+rVV10", "starting_structure": "a measured one from the Crystallography Open Database"}, "values": {"band_gap_by_HISS_in_eV": 1.79, "excess_of_the_least_direct_gap_over_the_band_gap_by_HISS_in_eV": 0.69}, "notes_on_the_results": {"notes": ["Band gap (HISS): 1.79 eV, indirect, from the zone-boundary point k = (0, 0, 1) to Γ. The least direct gap is 2.48 eV, at the zone-boundary point k = (0, 0, 1). r²SCAN+rVV10's own gap is 0.59 eV, and its least direct gap is 1.34 eV. Here k is in the reciprocal axes of the conventional cell."]}, "run_times": {"this_calculation": ["HISS single point with band energies (8 atoms, 5×5×5 k-mesh, bands at 2 k-points): 87 s on 16 vCPUs (AMD EPYC)."]}}